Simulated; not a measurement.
{"formula": "Ca2Ni2Ir", "space_group": "C2/c", "property": "orbital make-up of the electronic states", "method": {"name": "r²SCAN, with Löwdin's projections of the states", "program": "our DFT code", "known_error": "In our tests on 61 crystals, our DFT code and VASP agreed within 0.05 eV on a centre and 1 point on a share nine times in ten, but another choice of orbitals often changes a share by 10 to 60% of itself, and typically moves a centre by 0.1 eV, or by 0.3 for an early metal's d and 0.7 for a metal's p."}, "notes": ["Our DFT code projects the states on free atoms' orbitals, made orthogonal by Löwdin's method, and our own script averages over energy, so counts and shares are approximate.", "A shell's centre is the mean energy of the middle 80% of its filled states, over all its element's atoms, and its marks are the means around their 10% and 90% points. Its count includes its share of the bonds, so a formally empty shell has one too.", "Energies are from the Fermi level, and states are counted down to −12 eV. A shell may have gaps between its marks, so its centre is a mean and needn't be a level. Weight in a distant band can pull a mark far out, and the centre too.", "Densities of states are of both spins, and are converged to about 5%, except beside narrow peaks and in dips. Those at the Fermi level are averaged over about 0.1 eV, so beside a steep edge they take in its tail.", "The rest of the states lies in shells that aren't named, such as most elements' outer s, or in no orbital, as between the atoms. Most metals' empty p shells aren't projected on, so their neighbours' counts and shares take in part of that weight.", "The empty d shell of Ca is projected on for the shares, and not for the counts.", "The d shell of Ca is wide enough to take in part of the neighbours' states, so its weight at the Fermi level can be too high.", "These states are calculated without spin–orbit coupling, which would split Ir 5d."], "values": {"filled_shells": {"Ni 3d": {"electrons_per_atom": 9.0, "centre_eV": -1.72, "lower_mark_eV": -3.4, "upper_mark_eV": -0.7}, "Ir 5d": {"electrons_per_atom": 8.4, "centre_eV": -2.73, "lower_mark_eV": -4.1, "upper_mark_eV": -0.7}}, "states_at_the_fermi_level_per_eV_per_atom": 0.6, "mean_states_per_eV_per_atom_in_ranges_from_the_fermi_level": {"−1.5 to 0 eV": 1.56, "−0.3 to 0 eV": 0.61, "0 to 0.3 eV": 0.64, "0 to 1.5 eV": 0.58}, "shares_at_the_fermi_level_percent": {"Ni 3d": 45, "Ir 5d": 27, "Ca 3d": 11, "the rest": 17}, "states_at_the_fermi_level_per_eV_per_atom_of_its_element": {"Ca 3d": 0.17, "Ni 3d": 0.68, "Ir 5d": 0.79}}, "structure": {"cell": {"a": 8.856, "b": 5.405, "c": 8.044, "beta": 100.92}, "sites": [["Ca", "8f", 0.1525, 0.1138, 0.1563], ["Ni", "8f", 0.1161, 0.3828, 0.5016], ["Ir", "4e", 0, 0.6022, 0.25]], "relaxed_in": "r²SCAN", "starting_structure": "a calculated one from the Alexandria database"}, "ground_state": {"method": "r²SCAN", "program": "our DFT code", "energy_above_hull_meV_per_atom": 69, "magnetic_order": "none"}, "notes_on_the_results": {"notes": ["Within 1.5 eV of the Fermi level the density of states, per eV and atom and averaged over about 0.1 eV, is highest (3.27) at −1.45 eV. It stays above half of that from −1.98 to −0.88 eV, which reaches beyond those 1.5 eV. Within 1.5 eV of the Fermi level it is lowest (0.44) at +0.65 eV."]}, "run_times": {"this_property": ["Our DFT code, r²SCAN single point with density of states, 2 runs (10 atoms, 320 k-points, 1,764-point k-mesh for the density of states): 43 to 45 s each on 16 vCPUs (AMD EPYC).", "Of these, the runs added for the analysis of the shells (methods run: r²SCAN) used 12 vCPU-minutes.", "Of these, the runs added for the analysis of the Fermi level (methods run: r²SCAN) used 11 vCPU-minutes.", "A calculation may also rest on runs that weren't added for it."]}}